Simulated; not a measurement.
{"formula": "AlGeTe3", "space_group": "P-31m", "property": "Seebeck coefficient against doping and temperature", "of": {"carriers": "holes"}, "method": {"name": "Boltzmann equation at a constant relaxation time, on HSE06's bands with spin–orbit coupling, as our own script fitted them to its levels and r²SCAN's", "program": "The DFT code and BoltzTraP2 26.3.1", "known_error": "In our only tests with gaps over 1 eV in r²SCAN, on three oxides and TiCoSb, whose gaps reach 2.2 eV, it fell short of all 14 measured coefficients, typically by a third."}, "notes": ["BoltzTraP2 interpolated the bands from 299 k-points that symmetry leaves distinct, and misses further points near the edges by about 2 meV.", "Each mass is that of one parabolic band with as many holes and the same conductivity or Seebeck coefficient.", "While one sign of carrier conducts, the coefficient depends on how the relaxation time changes with energy, and not on its length. The second set of values has scattering in proportion to the density of states, which in doped crystals missed measurements by more, nearly always falling short, and sometimes had the wrong sign.", "Doping only moves the Fermi level in the static crystal's bands, which is crude at 10²¹ per cm³. Phonon drag and polarons are left out, and whether the crystal can be so doped or so heated isn't calculated.", "The remaining notes are on the crystal's structure and ground state.", "The gap in r²SCAN+rVV10 is typically 20 to 30% too narrow, by our tests.", "With spin–orbit coupling a gap in r²SCAN+rVV10 is usually too narrow, so it needn't be nearer the real one than the gap without."], "caution": "Some of these results are doubtful; see the notes after them.", "values": {"net_doping_per_cm3": [1e+18, 1e+19, 1e+20, 1e+21], "seebeck_coefficient_microvolt_per_K": {"300 K": [415, 227, 94, 70], "600 K": [570, 376, 213, 117], "900 K": [679, 483, 298, 152]}, "seebeck_coefficient_with_scattering_by_density_of_states_microvolt_per_K": {"300 K": [338, 153, 17, -14], "600 K": [455, 260, 85, -11], "900 K": [542, 345, 156, 22]}, "seebeck_coefficient_by_axis_microvolt_per_K": {"a": {"300 K": [414, 226, 89, 55], "600 K": [557, 363, 196, 101], "900 K": [659, 463, 278, 136]}, "c": {"300 K": [431, 262, 344, 122], "600 K": [789, 593, 400, 174], "900 K": [810, 614, 413, 202]}}, "conductivity_over_relaxation_time_1e18_per_ohm_m_s": {"300 K": [0.098, 0.94, 6.9, 33], "600 K": [0.06, 0.59, 4.9, 29], "900 K": [0.039, 0.39, 3.6, 26]}, "conductivity_over_relaxation_time_by_axis_1e18_per_ohm_m_s": {"a": {"300 K": [0.14, 1.4, 10, 39], "600 K": [0.085, 0.83, 6.8, 34], "900 K": [0.051, 0.51, 4.6, 30]}, "c": {"300 K": [0.0046, 0.042, 0.41, 21], "600 K": [0.01, 0.1, 1.2, 20], "900 K": [0.015, 0.15, 1.6, 18]}}, "undoped_seebeck_coefficient_microvolt_per_K": {"900 K": -146}, "undoped_seebeck_coefficient_with_scattering_by_density_of_states_microvolt_per_K": {"900 K": 125}, "undoped_seebeck_coefficient_by_axis_microvolt_per_K": {"a": {"900 K": -106}, "c": {"900 K": -332}}, "undoped_conductivity_over_relaxation_time_1e18_per_ohm_m_s": {"900 K": 0.0018}, "undoped_conductivity_over_relaxation_time_by_axis_1e18_per_ohm_m_s": {"a": {"900 K": 0.0022}, "c": {"900 K": 0.00095}}, "undoped_carriers_of_each_sign_per_cm3": {"900 K": 2e+16}, "fermi_level_below_the_valence_band_top_eV": {"300 K": [-0.06, 0.01, 0.11, 0.25], "600 K": [-0.2, -0.08, 0.05, 0.22], "900 K": [-0.39, -0.21, -0.03, 0.19]}, "conductivity_mass_in_electron_masses": {"300 K": [0.29, 0.3, 0.41, 0.86], "600 K": [0.47, 0.48, 0.57, 0.96], "900 K": [0.72, 0.73, 0.78, 1.1]}, "seebeck_mass_in_electron_masses": {"300 K": [0.54, 0.56, 0.72, 2.4], "600 K": [0.91, 0.93, 1.2, 2.2], "900 K": [1.4, 1.4, 1.5, 2.1]}, "highest_power_factor_over_relaxation_time_1e10_W_per_m_K2_s": {"300 K": 17, "600 K": 40, "900 K": 60}, "doping_at_that_power_factor_per_cm3": {"300 K": 8e+20, "600 K": 1e+21, "900 K": 1e+21}, "seebeck_coefficient_at_that_power_factor_microvolt_per_K": {"300 K": 78, "600 K": 119, "900 K": 152}, "with_a_coefficient_of_at_least_100_microvolt_per_K": {"highest_power_factor_over_relaxation_time_1e10_W_per_m_K2_s": {"300 K": 6.0}, "doping_at_that_power_factor_per_cm3": {"300 K": 4e+19}, "seebeck_coefficient_at_that_power_factor_microvolt_per_K": {"300 K": 130}}, "gap_of_these_bands_eV": 1.39}, "structure": {"cell": {"a": 6.935, "c": 7.166}, "sites": [["Al", "2c", "1/3", "2/3", 0], ["Ge", "2e", 0, 0, 0.1662], ["Te", "6k", 0.3623, 0, 0.2469]], "relaxed_in": "r²SCAN+rVV10", "starting_structure": "a calculated one, made by putting other elements into a structure from the Materials Project or the Crystallography Open Database and relaxing it with the learned potential PET-OMat"}, "ground_state": {"method": "r²SCAN+rVV10", "program": "dft", "energy_above_hull_meV_per_atom": 0, "magnetic_order": "none"}, "notes_on_the_results": {"notes": ["The bands are r²SCAN's, corrected by a fit to HSE06's own levels at 37 k-points. Near the edges the fit misses a point that is left out of it by about 6 meV, on average.", "The bands have a gap of 1.39 eV, against a gap of 1.16 eV in r²SCAN with spin–orbit coupling.", "Within 0.3 eV of their top, the valence bands have maxima at A (one valley) and at a point near k = (0.23, 0.23, 0.12) (2 valleys, 0.21 eV lower). Here k is in the reciprocal axes of the conventional cell. Valleys with a barrier of under 15 meV between them count as one.", "The undoped values hang on the gap, and the coefficient above all on the assumption that electrons and holes have the same relaxation time. At 900 K the two sets disagree even in its sign, so the bands alone don't settle it. At 900 K they hold only for a perfect crystal, since a real one's defects can outnumber so few carriers. At 300 and 600 K the gap is too wide for the sums to give them.", "The values without an axis are for grains of all orientations side by side. It can conduct under 5% as well along c as it does at best, so the coefficient there is of little use, and a few carriers of the other sign can set it.", "The highest power factor is sought among the dopings of 10¹⁷ to 10²¹ per cm³ that give the coefficient the carriers' own sign, and leave the Fermi level within 0.5 eV of the gap. At 900 K it is still rising at one of those limits. At 300 K its coefficient is under 100 μV/K in size, so the carriers' own conduction of heat would leave a poor thermoelectric."]}, "run_times": {"this_property": ["r²SCAN single point, 2 runs (10 atoms): 7 s (4×4×4 k-mesh) and 8 s (150 k-points) on 4 vCPUs (AMD EPYC).", "r²SCAN single point with band energies, 4 runs (10 atoms, 4×4×4 k-mesh): from 7 s (bands at 35 k-points) to 35 s (bands at 60 k-points) on 4 vCPUs, summing to 67 s.", "r²SCAN+SOC single point with band energies, 9 runs (10 atoms, 4×4×4 k-mesh): from 10 s (bands at 3 k-points) to 36 s (bands at 102 k-points) on 16 vCPUs (AMD EPYC), summing to 3.1 min.", "Gaussian-process model of a hybrid's correction to the bands, 3 runs: 1 to 2 s each on 4 vCPUs (Intel Xeon), summing to 5 s.", "HSE06+SOC single point with band energies, 3 runs (10 atoms, 3×3×3 k-mesh, light settings): from 78 s (bands at 9 k-points) to 90 s (bands at 12 k-points) on 32 vCPUs (AMD EPYC), summing to 4.2 min.", "BoltzTraP2, band interpolation and Boltzmann transport (10 atoms, 9 bands, 299 irreducible k-points): 8 s on 4 vCPUs (Intel Xeon).", "BoltzTraP2, band interpolation and search for valleys (10 atoms, 9 bands, 299 irreducible k-points): 7 s on 4 vCPUs (Intel Xeon).", "Together these used 3.2 vCPU-hours."]}}